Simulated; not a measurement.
{"formula": "CsCuPdF5", "space_group": "Imma", "property": "electric field gradients and quadrupole couplings", "method": {"name": "r²SCAN+U (U = 3 eV on Cu)", "program": "dft", "known_error": "In our tests on 74 crystals, none a known magnet or with a U, 83 quadrupole couplings lay typically 10% from the measured ones, but small ones can be far off, and in four salts with nearly degenerate d orbitals Fe's Mössbauer splittings were mostly 1.6 to 3 times too large."}, "notes": ["The gradients are for atoms at rest. Vzz is the tensor's principal value of largest size. A coupling is the size of eQVzz/h, for the isotope's tabulated quadrupole moment Q (Stone, IAEA, INDC(NDS)-0833, 2021). A site's number counts its element's sites in the structure's order.", "The gradients are those of the magnetic state, whose order, uneven filling of the orbitals or slight distortion can give a site a gradient or an asymmetry that the structure's symmetry forbids. Where it makes a site's atoms differ, the largest is given. An NQR line leaves out the hyperfine field of that order, which would split it.", "The remaining notes are on the crystal's structure and ground state.", "In our tests on five chlorides and bromides, the gap in r²SCAN with a U was up to 1.5 eV too narrow. We have tested no fluoride, whose gap may be several eV too narrow.", "r²SCAN+U can choose the wrong magnetic order, or give one to a crystal that really has none.", "Where Cu is beyond divalent, the gap and the moments can be false: r²SCAN with a U gave both to LaCuO₃, whose films are paramagnetic metals (Wang et al., arXiv:2504.07369, 2025)."], "caution": "The crystal's structure or ground state is in some doubt; see the notes after the results.", "structure": {"cell": {"a": 6.719, "b": 7.315, "c": 10.791}, "sites": [["Cs", "4e", 0, 0.25, 0.6066], ["Cu", "4a", 0, 0, 0], ["Pd", "4c", 0.25, 0.25, 0.25], ["F", "4e", 0, 0.25, 0.9412], ["F", "16j", 0.2282, 0.0597, 0.1218]], "relaxed_in": "r²SCAN+U (U = 3 eV on Cu)", "starting_structure": "a calculated one, made by putting other elements into a structure from the Materials Project or the Crystallography Open Database and relaxing it with the learned potential PET-OMat"}, "values": {"sites": {"Cs": {"Vzz_1e21_V_per_m2": 10.5, "asymmetry": 0.24, "isotope": "133Cs", "quadrupole_coupling_size_MHz": 0.871, "highest_NQR_line_MHz": 0.186}, "Cu": {"Vzz_1e21_V_per_m2": 30.7, "asymmetry": 0.02, "Vzz_axis": "towards a neighbouring F", "isotope": "63Cu", "quadrupole_coupling_size_MHz": 163, "highest_NQR_line_MHz": 81.6}, "Pd": {"Vzz_1e21_V_per_m2": null}, "F1": {"Vzz_1e21_V_per_m2": 13.3, "asymmetry": 0.25}, "F2": {"Vzz_1e21_V_per_m2": 14.5, "asymmetry": 0.32}}}, "ground_state": {"method": "r²SCAN+U", "program": "dft", "energy_above_hull_meV_per_atom": 10, "magnetic_order": "antiferromagnetic"}, "notes_on_the_results": {"notes": ["In 10²¹ V/m², Vzz comes out as −27.1 (asymmetry 0.02) at Pd. That isn't given as a value, since it's what is left of large parts that cancel, on which our codes have disagreed.", "Among the atoms of Cu, Vzz lies along 2 different directions.", "By Löwdin's projections, Cu's d orbitals hold 9.13 electrons, and dxy + dx²−y² − (dxz + dyz)/2 − dz² is +0.81, with z along the axis of Vzz. These counts move charge from anions to cations, so they compare only between sites with like neighbours, and to about 0.03 electron. A positive imbalance makes Vzz more positive, but uneven p orbitals, which aren't counted, often outweigh it.", "The remaining notes are on the crystal's structure and ground state.", "The electrons with a U may settle in several states, and this is the lowest that a search found in this cell."]}, "run_times": {"this_property": ["r²SCAN+U single point with electric field gradients (16 atoms, 144 k-points, spin-polarised): 29 s on 16 vCPUs (Intel Xeon).", "r²SCAN+U single point (16 atoms, 144 k-points, spin-polarised): 54 s on 16 vCPUs (Intel Xeon).", "Together these used 22 vCPU-minutes."]}}